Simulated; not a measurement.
{"formula": "C13H10CuN2O4", "space_group": "P2_1", "property": "Bader charges", "method": {"name": "r²SCAN+rVV10, with Bader's analysis of the density", "program": "our DFT code", "known_error": "In our tests on over 100 crystals, our DFT code's and VASP's mean charges of an element differed by 0.01 e in the median, and by about 0.3 e at most, in perchlorates, where our DFT code's match a calculation with all the electrons."}, "notes": ["Sites are numbered by element in the order of the structure's list, and are given only where an element's atoms differ by 0.05 e or more.", "A Bader charge is not an oxidation state: in a salt it's usually smaller, and in an alloy it also counts how the atoms share the space.", "Our own script averages the atoms' charges, and gives any maximum of the density on a bond between two like atoms of a non-metal or metalloid to those atoms.", "The remaining notes are on the crystal's structure and ground state.", "r²SCAN binds monovalent Cu in oxides too weakly against divalent Cu and the metal, by about 0.1 eV for each Cu atom in our test against measurement. So it makes Cu₂O unstable against CuO and Cu, though the real one is stable.", "Without a U, the gap in r²SCAN+rVV10 of a compound with moments on an open d shell can be several times too narrow.", "r²SCAN+rVV10 can choose the wrong magnetic order, or give one to a crystal that really has none."], "caution": "The crystal's structure or ground state is in some doubt; see the notes after the results.", "structure": {"cell": {"a": 6.635, "b": 6.072, "c": 14.333, "beta": 97.74}, "sites": [["N", "2a", 0.1088, 0, 0.1148], ["N", "2a", 0.1789, 0.1164, 0.2744], ["H", "2a", 0.0547, 0.2451, 0.0137], ["H", "2a", 0.1193, 0.552, 0.1289], ["H", "2a", 0.1656, 0.7951, 0.2305], ["H", "2a", 0.1908, 0.4511, 0.3018], ["H", "2a", 0.2754, 0.8665, 0.5785], ["H", "2a", 0.274, 0.3313, 0.7557], ["H", "2a", 0.354, 0.6469, 0.701], ["H", "2a", 0.3234, 0.257, 0.9267], ["H", "2a", 0.4082, 0.572, 0.8725], ["H", "2a", 0.386, 0.8773, 0.9859], ["Cu", "2a", 0.2319, 0.967, 0.4165], ["C", "2a", 0.0832, 0.1456, 0.5696], ["C", "2a", 0.0953, 0.2114, 0.0884], ["C", "2a", 0.1281, 0.3826, 0.1525], ["C", "2a", 0.1519, 0.9642, 0.2068], ["C", "2a", 0.1677, 0.3273, 0.2469], ["C", "2a", 0.2795, 0.0282, 0.6127], ["C", "2a", 0.3095, -0.0062, 0.7171], ["C", "2a", 0.3044, 0.1656, 0.7813], ["C", "2a", 0.3468, 0.7802, 0.7511], ["C", "2a", 0.3333, 0.1233, 0.8774], ["C", "2a", 0.3775, 0.7384, 0.8473], ["C", "2a", 0.3695, 0.9099, 0.9109], ["C", "2a", 0.449, 0.1565, 0.5731], ["O", "2a", 0.0178, 0.7474, 0.3764], ["O", "2a", 0.0393, 0.1367, 0.4811], ["O", "2a", 0.4314, 0.7695, 0.3708], ["O", "2a", 0.4541, 0.1444, 0.4855]], "relaxed_in": "r²SCAN+rVV10", "starting_structure": "a measured one from the Crystallography Open Database"}, "values": {"mean_charges_e": {"N": -1.31, "H": 0.07, "Cu": 1.24, "C": 0.42, "O": -1.22}, "charges_of_unlike_sites_e": {"H1": 0.1, "H2": 0.09, "H3": 0.1, "H4": 0.11, "H5": 0.1, "H6": 0.06, "H7": 0.06, "H8": 0.03, "H9": 0.04, "H10": 0.05, "C1": 1.73, "C2": 0.55, "C3": 0.0, "C4": 1.18, "C5": 0.55, "C6": -0.02, "C7": -0.01, "C8": -0.02, "C9": -0.04, "C10": -0.05, "C11": -0.04, "C12": -0.05, "C13": 1.73}, "mean_basin_volumes_Å3": {"N": 15.6, "H": 6.0, "Cu": 9.9, "C": 9.2, "O": 15.3}}, "ground_state": {"method": "r²SCAN+rVV10", "program": "our DFT code", "energy_above_hull_meV_per_atom": 238, "magnetic_order": "ferromagnetic", "kind_of_order_is_decided_in_this_method": false}, "notes_on_the_results": {"notes": ["The remaining notes are on the crystal's structure and ground state.", "The magnetic order is undecided, since the lowest states are too close to rank with confidence."]}, "run_times": {"this_property": ["Our DFT code, r²SCAN+rVV10 single point with Bader charges (60 atoms, 72 k-points, spin-polarised): 2.3 min on 16 vCPUs (AMD EPYC)."]}}